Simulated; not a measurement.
{"series": "Interstitial Co at the dislocations of Si", "what_changes": "the dislocation", "about": "These values are gathered from the members' own records, and the series may have further members that aren't given here. A pair of members is compared in the methods that have both. The methods disagree on it if two put it in opposite orders, each by more than any stated margin, and it's otherwise too close to tell if one is within that margin. Signs are counted likewise. A percentage is null where the mean size is within the margin. Agreement between methods doesn't show that they're right.", "quantities": [{"quantity": "the binding energy at the best place found, with the Fermi level at mid-gap unless a note says otherwise, in eV (positive for attraction)", "methods_and_checks": ["Plane-wave PAW DFT, on periodic arrays of dislocations 1 to 4 nm apart. r²SCAN relaxed the structures, and the other methods are single points. This kind of calculation missed its small check against measurements. In Si, r²SCAN binds neutral O 44% and neutral B 90% more strongly than measured, and neutral Au 53% more weakly, though measurements average over sites. A weaker check of sites, mostly against images of nitride alloys, passed with 9 of 10: in eight cases in GaN, AlN and diamond (four from one experiment) r²SCAN puts the solute on the observed side of the core, as its size alone would, and in GaN it picks the dislocation that gathers more Al, but not the one that gathers more Mg. Binding energies in other hosts, and the charge levels, are unchecked."], "members": [{"member": "30° Shockley partial", "note": "Its charge is +1 at the core and +1 in the perfect crystal. Its record lists doubts.", "r²SCAN": 0.14, "HSE06": 0.1, "dielectric-dependent r²SCAN hybrid": 0.12}, {"member": "90° Shockley partial (single period)", "note": "Its charge is 0 at the core and +1 in the perfect crystal. Its record lists doubts.", "r²SCAN": 0.79, "HSE06": 0.11, "dielectric-dependent r²SCAN hybrid": 0.46}, {"member": "Frank partial of interstitial type", "note": "Its charge is 0 at the core and +1 in the perfect crystal."}, {"member": "Frank partial of vacancy type", "note": "Its charge is +1 at the core and +1 in the perfect crystal. Its record lists doubts.", "r²SCAN": 0.43, "HSE06": 0.27, "dielectric-dependent r²SCAN hybrid": 0.34}, {"member": "perfect 60° dislocation (glide set)", "note": "Its charge is +1 at the core and +1 in the perfect crystal. In r²SCAN the clean cell would itself take up charge at that Fermi level, so the neutral line isn't the true reference there.", "r²SCAN": 0.31, "HSE06": 0.22}, {"member": "Lomer edge dislocation", "note": "Its charge is +1 at the core and +1 in the perfect crystal. Its record lists doubts.", "r²SCAN": 0.3, "HSE06": 0.21, "dielectric-dependent r²SCAN hybrid": 0.25}, {"member": "perfect screw dislocation (glide set)", "note": "Its charge is +1 at the core and +1 in the perfect crystal. Its record lists doubts.", "r²SCAN": 0.1, "HSE06": 0.07, "dielectric-dependent r²SCAN hybrid": 0.08}]}]}